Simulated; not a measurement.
{"formula": "Hf2ZrNi9", "space_group": "P4/mmm", "property": "orbital make-up of the electronic states", "method": {"name": "r²SCAN, with Löwdin's projections of the states", "program": "our DFT code", "known_error": "In our tests on 61 crystals, our DFT code and VASP agreed within 0.05 eV on a centre and 1 point on a share nine times in ten, but another choice of orbitals often changes a share by 10 to 60% of itself, and typically moves a centre by 0.1 eV, or by 0.3 for an early metal's d and 0.7 for a metal's p."}, "notes": ["Our DFT code projects the states on free atoms' orbitals, made orthogonal by Löwdin's method, and our own script averages over energy, so counts and shares are approximate.", "A shell's centre is the mean energy of the middle 80% of its filled states, over all its element's atoms, and its marks are the means around their 10% and 90% points. Its count includes its share of the bonds, so a formally empty shell has one too.", "Energies are from the Fermi level, and states are counted down to −12 eV, or −17 for Hf 5d and Zr 4d. A shell may have gaps between its marks, so its centre is a mean and needn't be a level. Weight in a distant band can pull a mark far out, and the centre too.", "Densities of states are of both spins, and are converged to about 5%, except beside narrow peaks and in dips. Those at the Fermi level are averaged over about 0.1 eV, so beside a steep edge they take in its tail.", "These states are calculated without spin–orbit coupling, which would split Hf 5d."], "caution": "Some of these results are doubtful; see the notes after them.", "structure": {"cell": {"a": 3.701, "c": 11.115}, "sites": [["Hf", "2g", 0, 0, 0.3338], ["Zr", "1a", 0, 0, 0], ["Ni", "1c", 0.5, 0.5, 0], ["Ni", "2e", 0, 0.5, 0.5], ["Ni", "2h", 0.5, 0.5, 0.3339], ["Ni", "4i", 0, 0.5, 0.1677]], "relaxed_in": "r²SCAN", "starting_structure": "a calculated one from the Alexandria database"}, "values": {"filled_shells": {"Hf 5d": {"electrons_per_atom": 3.2, "centre_eV": -4.08, "lower_mark_eV": -5.7, "upper_mark_eV": -2.0}, "Zr 4d": {"electrons_per_atom": 3.2, "centre_eV": -4.01, "lower_mark_eV": -5.6, "upper_mark_eV": -2.0}, "Ni 3d": {"electrons_per_atom": 8.8, "centre_eV": -2.89, "lower_mark_eV": -4.4, "upper_mark_eV": -1.7}}, "states_at_the_fermi_level_per_eV_per_atom": 0.18, "mean_states_per_eV_per_atom_in_ranges_from_the_fermi_level": {"−1.5 to 0 eV": 0.36, "−0.3 to 0 eV": 0.068, "0 to 0.3 eV": 1.28, "0 to 1.5 eV": 1.11}, "shares_at_the_fermi_level_percent": {"Ni 3d": 33, "Hf 5d": 11, "Zr 4d": 7, "the rest": 49}, "states_at_the_fermi_level_per_eV_per_atom_of_its_element": {"Hf 5d": 0.13, "Zr 4d": 0.15, "Ni 3d": 0.081}}, "ground_state": {"method": "r²SCAN", "program": "our DFT code", "energy_above_hull_meV_per_atom": 39, "magnetic_order": "none"}, "notes_on_the_results": {"notes": ["Within 1.5 eV of the Fermi level the density of states, per eV and atom and averaged over about 0.1 eV, is highest (2.09) at +0.30 eV. It stays above half of that from +0.12 to +1.08 eV. Within 1.5 eV of the Fermi level it is lowest (0.030) at −0.30 eV.", "The rest of the states lies in shells that aren't named, such as most elements' outer s, or in no orbital, as between the atoms. At the Fermi level it is so large that the named shells are a poor description. Most metals' empty p shells aren't projected on, so their neighbours' counts and shares take in part of that weight.", "The remaining notes are on the crystal's structure and ground state.", "Another structure of this formula, one built by analogy in space group R-3m, lies 38 meV per atom below the crystal."]}, "run_times": {"this_property": ["Our DFT code, r²SCAN single point with density of states (12 atoms, 400 k-points, 1,944-point k-mesh for the density of states): 23 s on 16 vCPUs (AMD EPYC)."]}}